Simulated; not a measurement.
{"formula": "ZnPt2Se3", "space_group": "P-3m1", "property": "Bader charges", "method": {"name": "r²SCAN, with Bader's analysis of the density", "program": "our DFT code", "known_error": "In our tests on over 100 crystals, our DFT code's and VASP's mean charges of an element differed by 0.01 e in the median, and by about 0.3 e at most, in perchlorates, where our DFT code's match a calculation with all the electrons."}, "notes": ["Sites are numbered by element in the order of the structure's list, and are given only where an element's atoms differ by 0.05 e or more.", "A Bader charge is not an oxidation state: in a salt it's usually smaller, and in an alloy it also counts how the atoms share the space.", "Our own script averages the atoms' charges, and gives any maximum of the density on a bond between two like atoms of a non-metal or metalloid to those atoms.", "Electrons between the atoms, as in an electride, count as an atom's unless the density has a maximum there.", "The values leave out spin–orbit coupling."], "structure": {"cell": {"a": 7.399, "c": 5.007}, "sites": [["Zn", "2d", "1/3", "2/3", 0.3243], ["Pt", "1a", 0, 0, 0], ["Pt", "3e", 0.5, 0, 0], ["Se", "6i", 0.1741, 0.8259, 0.7427]], "relaxed_in": "r²SCAN", "starting_structure": "a calculated one from the Alexandria database"}, "values": {"mean_charges_e": {"Zn": 0.64, "Pt": -0.07, "Se": -0.17}, "charges_of_unlike_sites_e": {"Pt1": 0.14, "Pt2": -0.14}, "mean_basin_volumes_Å3": {"Zn": 15.1, "Pt": 19.6, "Se": 21.5}}, "ground_state": {"method": "r²SCAN", "program": "our DFT code", "energy_above_hull_meV_per_atom": 102, "magnetic_order": "none"}, "run_times": {"this_property": ["Our DFT code, r²SCAN single point with Bader charges (12 atoms, 480 k-points): 66 s on 4 vCPUs (Intel Xeon)."]}}